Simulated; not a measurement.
{"formula": "CrSI", "space_group": "Pmmn", "property": "band gap", "method": {"name": "HSE06, without phonons or spin–orbit coupling, but for the values that name the coupling", "program": "dft", "known_error": "In our tests on 44 magnetic insulators of 3d metals, HSE06 missed the measured gap, mostly an edge of absorption, by 0.7 eV on average, and was usually too wide."}, "notes": ["The least direct gap is taken within one spin.", "HSE06's band edges were sought on its k-mesh, at points where the ground state's bands lie at or near their edges, and where its own levels pointed to a narrower gap. So a place that symmetry doesn't fix is usually taken from those bands, and is only rough.", "That is with the moments along c, and is only an estimate, since a magnet's band edges may be other states in the two methods.", "Coordinates of k are in the reciprocal axes of the conventional cell.", "The remaining notes are on the crystal's structure and ground state.", "r²SCAN+rVV10 can choose the wrong magnetic order, or give one to a crystal that really has none."], "caution": "The crystal's structure or ground state is in some doubt; see the notes after the results.", "structure": {"origin_choice": 2, "cell": {"a": 3.689, "b": 4.715, "c": 8.833}, "sites": [["Cr", "2a", 0.25, 0.25, 0.1127], ["S", "2b", 0.25, 0.75, 0.0638], ["I", "2b", 0.25, 0.75, 0.6632]], "relaxed_in": "r²SCAN+rVV10", "starting_structure": "a calculated one, made by putting other elements into a structure from the Materials Project or the Crystallography Open Database and relaxing it with the learned potential PET-OMat"}, "values": {"band_gap_eV": 1.36, "gap_type": "indirect", "valence_top_at": "Γ", "conduction_bottom_at": "near k = (0.44, 0, 0)", "least_direct_gap_eV": 1.53, "least_direct_gap_at": "Γ", "band_gap_with_spin_orbit_eV": 1.25}, "ground_state": {"method": "r²SCAN+rVV10", "program": "dft", "energy_above_hull_meV_per_atom": 11, "band_gap_eV": 0.73, "band_gap_with_spin_orbit_eV": 0.62, "magnetic_order": "ferromagnetic", "kind_of_order_is_decided_in_this_method": false}, "notes_on_the_results": {"notes": ["Both edges belong to the majority spin.", "The gap with spin–orbit coupling is HSE06's, less the 0.11 eV that the coupling takes from the gap in r²SCAN+rVV10 on this structure.", "The remaining notes are on the crystal's structure and ground state.", "The magnetic order is undecided, since the lowest states are too close to rank with confidence.", "The gap depends on the order: in r²SCAN+rVV10 and on the same k-points, another state, with opposed spins and no net moment, has a gap that is 0.17 eV wider."]}, "run_times": {"this_property": ["HSE06 single point with band energies (6 atoms, 64 k-points, bands at 3 k-points, spin-polarised): 16 s on 16 vCPUs (AMD EPYC)."]}}